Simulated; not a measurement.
{"formula": "Y2NiGe2", "space_group": "C2/m", "property": "a calculation that gave no result", "of": {"calculation": "magnetocrystalline anisotropy", "settings": {"functional": "r2SCAN", "self-consistent": false}}, "method": {"name": "magnetocrystalline anisotropy, for the crystal as relaxed in r²SCAN", "program": "dft"}, "notes": ["The remaining notes are on the crystal's structure and ground state.", "r²SCAN can give a metal moments that are too large, or that the real one lacks, and can choose the wrong order."], "caution": "The crystal's structure or ground state is in some doubt; see the notes after the results.", "structure": {"cell": {"a": 10.424, "b": 4.209, "c": 10.205, "beta": 118.22}, "sites": [["Y", "4i", 0.0079, 0, 0.3313], ["Y", "4i", 0.188, 0, 0.1063], ["Ni", "4i", 0.2742, 0, 0.6482], ["Ge", "4i", 0.3459, 0, 0.4366], ["Ge", "4i", 0.4884, 0, 0.1235]], "relaxed_in": "r²SCAN", "starting_structure": "a calculated one from the Open Quantum Materials Database"}, "ground_state": {"method": "r²SCAN", "program": "dft", "energy_above_hull_meV_per_atom": 10, "magnetic_order": "ferromagnetic", "kind_of_order_is_decided_in_this_method": false}, "notes_on_the_results": {"notes": ["The anisotropy is not settled, since the spins' response to spin–orbit coupling could not be solved.", "The remaining notes are on the crystal's structure and ground state.", "The magnetic order is undecided, since the lowest states are too close to rank with confidence."]}, "run_times": {"this_calculation": ["r²SCAN single point with force-theorem magnetic anisotropy, stopped by an error (10 atoms, 240 k-points, spin-polarised): 65 s on 16 vCPUs (AMD EPYC)."]}}